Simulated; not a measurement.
{"pair": "Ar–Cr", "atomic_numbers": [18, 24], "series": ["Short-range repulsion between Ar and another atom", "Short-range repulsion between Cr and another atom"], "about": "The energy of two neutral atoms as they're pushed together, over that of the separate atoms in the same method. It sets how an ion scatters and slows in plasma etching, sputtering and implantation. Each value is that of the lowest electronic state found with the nuclei at rest. A real collision can be too fast to stay in that state, and can eject electrons, and in a solid the neighbours change the last few eV.", "method": "All-electron calculations in PySCF, spin-unrestricted, with scalar relativity (spin-free X2C), Gaussian nuclei, density fitting and no spin–orbit coupling. The basis is Dyall's uncontracted all-electron triple-zeta one, to which we added even-tempered diffuse functions, and d and f functions in its gaps. It has no counterpoise correction. Of the functionals, r²SCAN is the main one, and only ωB97M-V has a term for dispersion.", "search": "At each distance r²SCAN searched the spins and the numbers of filled σ, π, δ and φ orbitals, in the like double-zeta basis, with real orbitals and the symmetry C2v. It moved one electron at a time, tried the neighbouring distances' configurations and orbitals, and tried opposite spins on the two atoms. The other methods ranked up to twelve of its configurations within 2 eV of its lowest, in that basis. Its own lowest few and each of theirs were then run in the triple-zeta basis, where each method gives its lowest. They all start from r²SCAN's orbitals, so they can miss a state that it puts higher or lacks, as where Hartree–Fock would part the two spins further, or slide into another of the same symmetry. No solution's stability was tested, so one may be a saddle point, and too high. For each free atom, up to eight within 2 eV were run in every method. A d-block atom was also run from every high-spin filling of its s and d orbitals, and of their hybrids. Under about 100 eV, Hartree–Fock then made a like search of its own for the pair, and gives the lower of its two results. MP2 and CCSD(T) weren't run on that search's states.", "correlated_methods": "CCSD(T) is unrestricted MP2 in the triple-zeta basis, plus the difference between CCSD(T) and MP2 in the double-zeta one, without its highest empty orbitals. For the pair it's the lowest over the configurations that are lowest in r²SCAN, ωB97M-V or MP2. A run with an amplitude over 0.6 has broken down, and isn't counted, for the pair or for an atom. CCSD(T) also needs the same Hartree–Fock determinant in both bases. So under 100 eV it isn't given where a jump in the difference between their MP2 correlation energies suggests otherwise, as at about 0.2% of points. MP2 and CCSD(T) correlate the outer 30 of the 42 electrons, and are given only at distances where a gap still lies between those and the rest. In MP2 tests of four heavy pairs that freeze shallow shells, that raised the repulsion by up to 4% at 20 to 110 eV, and by up to 16% at a few eV.", "formulas": "ZBL, Kr–C and Molière aren't calculations of this pair. They're the general screened Coulomb formulas that simulators of sputtering and implantation use, with the last two on Firsov's screening length, as in SDTrimSP's manual (Mutzke et al., report IPP 2019-02).", "numerical_checks": "A sample of 89 pairs was searched again, about twice as widely. Atoms with open d shells are the hardest to search, and there is one such atom in 39 of those pairs, and two in 14. Of the sample's 1845 distances, the second search was over 0.05 eV lower at 5 (at worst by 0.08 eV, for Mg–La at 2.2 Å, or 4% of its energy of 2.11 eV), and the first at 4 (at worst by 0.12 eV, for Br–Zr at 2 Å, or 7.1% of its energy of -1.67 eV). At 24 test geometries of 12 pairs, a much finer grid, exact integrals on the same density, and dropping fewer nearly dependent functions each moved r²SCAN's repulsion by at most 0.004 eV, and at most 0.7%.", "lab_check": "This sort of pair hasn't been checked against measurements, which we have only for pairs of noble gases. Pairs of noble gases missed our check against 26 curves of 14 pairs, which were fitted to the scattering of fast beams between 1954 and 1974, and mostly come from one review (Leonas, Sov. Phys. Usp. 15, 266 (1973)). At the middles of those curves, from 0.4 to 78 eV, r²SCAN's closest approach is off by a mean 5.4% (the mark was 5%, the signed mean is +3.7% and the worst 13%), CCSD(T)'s by 5.4% and the ZBL formula's by 9.7%. In its changes between pairs, of a mean 0.61 Å, r²SCAN is off by 21% (the mark was a third), with the right sign in 219 of the 222 over 0.1 Å.", "doubts": ["Some of these results are doubtful; see the notes after them."], "free_atoms_in_r²SCAN": {"Ar": {"spin": 0, "highest_filled_level_eV": -10.71}, "Cr": {"spin": 6, "highest_filled_level_eV": -3.82}}, "energies_eV": [{"distance_Å": 0.2, "r²SCAN": 8297.1, "LDA": 8278.5, "PBE0": 8293.0, "ωB97M-V": 8297.4, "Hartree–Fock": 8303.1, "MP2": 8297.2, "CCSD(T)": 8297.8, "ZBL": 8153.8, "Kr–C": 8316.0, "Molière": 8040.6}, {"distance_Å": 0.25, "r²SCAN": 5257.3, "LDA": 5242.1, "PBE0": 5254.8, "ωB97M-V": 5258.2, "Hartree–Fock": 5265.5, "MP2": 5260.1, "CCSD(T)": 5260.7, "ZBL": 5076.5, "Kr–C": 5247.9, "Molière": 5157.7}, {"distance_Å": 0.3, "r²SCAN": 3448.8, "LDA": 3436.6, "PBE0": 3446.7, "ωB97M-V": 3449.4, "Hartree–Fock": 3453.9, "MP2": 3449.3, "CCSD(T)": 3449.8, "ZBL": 3341.8, "Kr–C": 3502.9, "Molière": 3529.9}, {"distance_Å": 0.35, "r²SCAN": 2351.0, "LDA": 2340.3, "PBE0": 2349.8, "ωB97M-V": 2351.8, "Hartree–Fock": 2357.7, "MP2": 2351.6, "CCSD(T)": 2352.5, "ZBL": 2292.5, "Kr–C": 2432.4, "Molière": 2529.1}, {"distance_Å": 0.4, "r²SCAN": 1647.0, "LDA": 1636.6, "PBE0": 1646.1, "ωB97M-V": 1647.7, "Hartree–Fock": 1654.6, "MP2": 1646.3, "CCSD(T)": 1648.3, "ZBL": 1624.2, "Kr–C": 1740.1, "Molière": 1873.3}, {"distance_Å": 0.45, "r²SCAN": 1185.0, "LDA": 1175.8, "PBE0": 1184.0, "ωB97M-V": 1185.5, "Hartree–Fock": 1192.3, "MP2": 1184.6, "CCSD(T)": 1186.2, "ZBL": 1181.0, "Kr–C": 1274.6, "Molière": 1421.9}, {"distance_Å": 0.5, "r²SCAN": 878.9, "LDA": 870.8, "PBE0": 878.1, "ωB97M-V": 879.5, "Hartree–Fock": 885.6, "MP2": 878.6, "CCSD(T)": 880.0, "ZBL": 877.4, "Kr–C": 951.9, "Molière": 1099.4}, {"distance_Å": 0.6, "r²SCAN": 518.5, "LDA": 512.7, "PBE0": 518.1, "ωB97M-V": 518.8, "Hartree–Fock": 524.2, "MP2": 518.1, "CCSD(T)": 519.3, "ZBL": 509.5, "Kr–C": 556.5, "Molière": 683.4}, {"distance_Å": 0.7, "r²SCAN": 308.3, "LDA": 303.4, "PBE0": 308.1, "ωB97M-V": 308.7, "Hartree–Fock": 313.9, "MP2": 307.6, "CCSD(T)": 309.0, "ZBL": 311.6, "Kr–C": 341.8, "Molière": 440.2}, {"distance_Å": 0.8, "r²SCAN": 181.8, "LDA": 177.1, "PBE0": 181.9, "ωB97M-V": 182.5, "Hartree–Fock": 189.9, "MP2": 180.0, "CCSD(T)": 182.5, "ZBL": 198.0, "Kr–C": 218.1, "Molière": 290.4}, {"distance_Å": 0.9, "r²SCAN": 114.1, "LDA": 109.8, "PBE0": 114.3, "ωB97M-V": 114.7, "Hartree–Fock": 121.6, "MP2": 112.1, "CCSD(T)": 114.7, "ZBL": 129.6, "Kr–C": 143.4, "Molière": 194.9}, {"distance_Å": 1.0, "r²SCAN": 76.39, "LDA": 73.05, "PBE0": 76.61, "ωB97M-V": 76.98, "Hartree–Fock": 82.59, "MP2": 75.45, "CCSD(T)": 77.08, "ZBL": 86.92, "Kr–C": 96.48, "Molière": 132.5}, {"distance_Å": 1.1, "r²SCAN": 51.63, "LDA": 48.61, "PBE0": 51.56, "ωB97M-V": 51.76, "Hartree–Fock": 56.8, "MP2": 51.0, "CCSD(T)": 51.91, "ZBL": 59.45, "Kr–C": 66.13, "Molière": 91.02}, {"distance_Å": 1.2, "r²SCAN": 35.14, "LDA": 32.47, "PBE0": 35.13, "ωB97M-V": 35.26, "Hartree–Fock": 40.06, "MP2": 34.56, "CCSD(T)": 35.43, "ZBL": 41.37, "Kr–C": 45.98, "Molière": 63.06}, {"distance_Å": 1.3, "r²SCAN": 24.1, "LDA": 21.74, "PBE0": 24.13, "ωB97M-V": 24.18, "Hartree–Fock": 28.62, "MP2": 23.56, "CCSD(T)": 24.32, "ZBL": 29.24, "Kr–C": 32.35, "Molière": 43.99}, {"distance_Å": 1.4, "r²SCAN": 16.54, "LDA": 14.48, "PBE0": 16.59, "ωB97M-V": 16.54, "Hartree–Fock": 20.34, "MP2": 16.69, "CCSD(T)": 16.75, "ZBL": 20.96, "Kr–C": 22.97, "Molière": 30.88}, {"distance_Å": 1.5, "r²SCAN": 11.37, "LDA": 9.574, "PBE0": 11.41, "ωB97M-V": 11.26, "Hartree–Fock": 14.27, "MP2": 11.69, "CCSD(T)": 11.5, "ZBL": 15.22, "Kr–C": 16.44, "Molière": 21.78}, {"distance_Å": 1.6, "r²SCAN": 7.871, "LDA": 6.315, "PBE0": 7.885, "ωB97M-V": 7.638, "Hartree–Fock": 9.911, "MP2": 8.069, "CCSD(T)": 7.835, "ZBL": 11.18, "Kr–C": 11.83, "Molière": 15.43}, {"distance_Å": 1.8, "r²SCAN": 3.758, "LDA": 2.838, "PBE0": 3.852, "ωB97M-V": 3.535, "Hartree–Fock": 4.818, "MP2": 3.762, "CCSD(T)": 3.694, "ZBL": 6.239, "Kr–C": 6.225, "Molière": 7.837}, {"distance_Å": 2.0, "r²SCAN": 1.739, "LDA": 1.237, "PBE0": 1.833, "ωB97M-V": 1.761, "Hartree–Fock": 2.44, "MP2": 1.755, "CCSD(T)": 1.798, "ZBL": 3.616, "Kr–C": 3.325, "Molière": 4.029}, {"distance_Å": 2.2, "r²SCAN": 0.837, "LDA": 0.484, "PBE0": 0.927, "ωB97M-V": 0.936, "Hartree–Fock": 1.325, "MP2": 0.868, "CCSD(T)": 0.882, "ZBL": 2.163, "Kr–C": 1.797, "Molière": 2.092}, {"distance_Å": 2.4, "r²SCAN": 0.424, "LDA": 0.169, "PBE0": 0.504, "ωB97M-V": 0.515, "Hartree–Fock": 0.782, "MP2": 0.465, "CCSD(T)": 0.465, "ZBL": 1.328, "Kr–C": 0.979, "Molière": 1.096}, {"distance_Å": 2.6, "r²SCAN": 0.224, "LDA": 0.034, "PBE0": 0.292, "ωB97M-V": 0.311, "Hartree–Fock": 0.497, "MP2": 0.268, "CCSD(T)": 0.264, "ZBL": 0.833, "Kr–C": 0.538, "Molière": 0.578}, {"distance_Å": 2.8, "r²SCAN": 0.12, "LDA": -0.026, "PBE0": 0.176, "ωB97M-V": 0.204, "Hartree–Fock": 0.332, "MP2": 0.159, "CCSD(T)": 0.157, "ZBL": 0.531, "Kr–C": 0.297, "Molière": 0.306}, {"distance_Å": 3.0, "r²SCAN": 0.062, "LDA": -0.051, "PBE0": 0.107, "ωB97M-V": 0.141, "Hartree–Fock": 0.228, "MP2": 0.092, "CCSD(T)": 0.095, "ZBL": 0.343, "Kr–C": 0.165, "Molière": 0.163}], "closest_approach": {"about": "The turning point of a head-on collision with that energy in the centre-of-mass frame, by interpolating each method's energies.", "values": [{"energy_eV": 1, "distance_Å": {"r²SCAN": 2.15, "LDA": 2.048, "PBE0": 2.177, "ωB97M-V": 2.178, "Hartree–Fock": 2.303, "MP2": 2.158, "CCSD(T)": 2.163, "ZBL": 2.521, "Kr–C": 2.393, "Molière": 2.428}, "formulas'_errors_in_%_of_r²SCAN's_distance": {"ZBL": 17.2, "Kr–C": 11.3, "Molière": 13.0}, "of_the_methods_but_Hartree–Fock": {"spread_in_%_of_r²SCAN's_distance": 6.1, "against_ZBL": "all stop the atoms closer together"}}, {"energy_eV": 3, "distance_Å": {"r²SCAN": 1.859, "LDA": 1.786, "PBE0": 1.867, "ωB97M-V": 1.845, "Hartree–Fock": 1.937, "MP2": 1.859, "CCSD(T)": 1.857, "ZBL": 2.071, "Kr–C": 2.033, "Molière": 2.09}, "formulas'_errors_in_%_of_r²SCAN's_distance": {"ZBL": 11.4, "Kr–C": 9.4, "Molière": 12.4}, "of_the_methods_but_Hartree–Fock": {"spread_in_%_of_r²SCAN's_distance": 4.4, "against_ZBL": "all stop the atoms closer together"}}, {"energy_eV": 10, "distance_Å": {"r²SCAN": 1.535, "LDA": 1.489, "PBE0": 1.536, "ωB97M-V": 1.531, "Hartree–Fock": 1.598, "MP2": 1.543, "CCSD(T)": 1.537, "ZBL": 1.637, "Kr–C": 1.652, "Molière": 1.728}, "formulas'_errors_in_%_of_r²SCAN's_distance": {"ZBL": 6.7, "Kr–C": 7.6, "Molière": 12.6}, "of_the_methods_but_Hartree–Fock": {"spread_in_%_of_r²SCAN's_distance": 3.5, "against_ZBL": "all stop the atoms closer together"}}, {"energy_eV": 30, "distance_Å": {"r²SCAN": 1.242, "LDA": 1.22, "PBE0": 1.242, "ωB97M-V": 1.243, "Hartree–Fock": 1.286, "MP2": 1.236, "CCSD(T)": 1.244, "ZBL": 1.292, "Kr–C": 1.322, "Molière": 1.408}, "formulas'_errors_in_%_of_r²SCAN's_distance": {"ZBL": 4.1, "Kr–C": 6.4, "Molière": 13.4}, "of_the_methods_but_Hartree–Fock": {"spread_in_%_of_r²SCAN's_distance": 2.0, "against_ZBL": "all stop the atoms closer together"}}, {"energy_eV": 100, "distance_Å": {"r²SCAN": 0.932, "LDA": 0.922, "PBE0": 0.932, "ωB97M-V": 0.933, "Hartree–Fock": 0.949, "MP2": 0.927, "CCSD(T)": 0.933, "ZBL": 0.964, "Kr–C": 0.991, "Molière": 1.075}, "formulas'_errors_in_%_of_r²SCAN's_distance": {"ZBL": 3.5, "Kr–C": 6.3, "Molière": 15.4}, "of_the_methods_but_Hartree–Fock": {"spread_in_%_of_r²SCAN's_distance": 1.2, "against_ZBL": "all stop the atoms closer together"}}, {"energy_eV": 300, "distance_Å": {"r²SCAN": 0.705, "LDA": 0.702, "PBE0": 0.705, "ωB97M-V": 0.705, "Hartree–Fock": 0.709, "MP2": 0.705, "CCSD(T)": 0.706, "ZBL": 0.708, "Kr–C": 0.728, "Molière": 0.792}, "formulas'_errors_in_%_of_r²SCAN's_distance": {"ZBL": 0.4, "Kr–C": 3.3, "Molière": 12.3}, "of_the_methods_but_Hartree–Fock": {"spread_in_%_of_r²SCAN's_distance": 0.5, "against_ZBL": "all stop the atoms closer together"}}, {"energy_eV": 1000, "distance_Å": {"r²SCAN": 0.4779, "LDA": 0.4764, "PBE0": 0.4777, "ωB97M-V": 0.478, "Hartree–Fock": 0.479, "MP2": 0.4778, "CCSD(T)": 0.4781, "ZBL": 0.4776, "Kr–C": 0.4913, "Molière": 0.519}, "formulas'_errors_in_%_of_r²SCAN's_distance": {"ZBL": -0.1, "Kr–C": 2.8, "Molière": 8.6}, "of_the_methods_but_Hartree–Fock": {"spread_in_%_of_r²SCAN's_distance": 0.3, "against_ZBL": "they disagree on the sign"}}, {"energy_eV": 3000, "distance_Å": {"r²SCAN": 0.3177, "LDA": 0.3172, "PBE0": 0.3176, "ωB97M-V": 0.3177, "Hartree–Fock": 0.3179, "MP2": 0.3177, "CCSD(T)": 0.3178, "ZBL": 0.3138, "Kr–C": 0.3207, "Molière": 0.3237}, "formulas'_errors_in_%_of_r²SCAN's_distance": {"ZBL": -1.2, "Kr–C": 0.9, "Molière": 1.9}, "of_the_methods_but_Hartree–Fock": {"spread_in_%_of_r²SCAN's_distance": 0.2, "against_ZBL": "all stop the atoms farther apart"}}]}, "momentum_transfer_cross_section": {"about": "The classical scattering integral of 1 − cos θ over the impact area, at that energy in the centre-of-mass frame, by our own quadrature. A calculated curve counts only where it's positive, so the pair's attraction is left out. The nuclear stopping is the energy that the moving atom loses to one at rest, integrated over the impact area, and so is that area times half its loss in a head-on collision. It's for the elements' mean masses, and leaves out electronic stopping.", "values": [{"energy_eV": 100, "area_Å²": {"r²SCAN": 3.3, "LDA": 3.22, "PBE0": 3.3, "ωB97M-V": 3.31, "Hartree–Fock": 3.45, "MP2": 3.27, "CCSD(T)": 3.31, "ZBL": 3.51, "Kr–C": 3.71, "Molière": 4.32}, "formulas'_errors_in_%_of_r²SCAN's_area": {"ZBL": 6.5, "Kr–C": 12.5, "Molière": 30.9}, "nuclear_stopping": {"Ar on Cr": {"energy_in_the_laboratory_eV": 177, "eV_Å²": {"r²SCAN": 287.0, "ZBL": 305.0}}, "Cr on Ar": {"energy_in_the_laboratory_eV": 230, "eV_Å²": {"r²SCAN": 373.0, "ZBL": 397.0}}}}, {"energy_eV": 300, "area_Å²": {"r²SCAN": 1.88, "LDA": 1.86, "PBE0": 1.89, "ωB97M-V": 1.89, "Hartree–Fock": 1.93, "MP2": 1.87, "CCSD(T)": 1.89, "ZBL": 1.96, "Kr–C": 2.08, "Molière": 2.47}, "formulas'_errors_in_%_of_r²SCAN's_area": {"ZBL": 4.2, "Kr–C": 10.3, "Molière": 30.9}, "nuclear_stopping": {"Ar on Cr": {"energy_in_the_laboratory_eV": 530, "eV_Å²": {"r²SCAN": 491.0, "ZBL": 512.0}}, "Cr on Ar": {"energy_in_the_laboratory_eV": 690, "eV_Å²": {"r²SCAN": 639.0, "ZBL": 666.0}}}}, {"energy_eV": 1000, "area_Å²": {"r²SCAN": 0.943, "LDA": 0.937, "PBE0": 0.942, "ωB97M-V": 0.943, "Hartree–Fock": 0.948, "MP2": 0.942, "CCSD(T)": 0.944, "ZBL": 0.938, "Kr–C": 0.993, "Molière": 1.15}, "formulas'_errors_in_%_of_r²SCAN's_area": {"ZBL": -0.6, "Kr–C": 5.4, "Molière": 21.6}, "nuclear_stopping": {"Ar on Cr": {"energy_in_the_laboratory_eV": 1768, "eV_Å²": {"r²SCAN": 819.0, "ZBL": 815.0}}, "Cr on Ar": {"energy_in_the_laboratory_eV": 2302, "eV_Å²": {"r²SCAN": 1070.0, "ZBL": 1060.0}}}}, {"energy_eV": 3000, "area_Å²": {"r²SCAN": 0.435, "LDA": 0.434, "PBE0": 0.435, "ωB97M-V": 0.436, "Hartree–Fock": 0.436, "MP2": 0.435, "CCSD(T)": 0.436, "ZBL": 0.429, "Kr–C": 0.452, "Molière": 0.483}, "formulas'_errors_in_%_of_r²SCAN's_area": {"ZBL": -1.5, "Kr–C": 3.7, "Molière": 11.0}, "nuclear_stopping": {"Ar on Cr": {"energy_in_the_laboratory_eV": 5305, "eV_Å²": {"r²SCAN": 1140.0, "ZBL": 1120.0}}, "Cr on Ar": {"energy_in_the_laboratory_eV": 6905, "eV_Å²": {"r²SCAN": 1480.0, "ZBL": 1460.0}}}}]}, "electronic_states": {"about": "In r²SCAN. The screening is the energy as a share of the bare nuclei's repulsion. The spin is the excess of electrons with one spin over those with the other, or 2S. Where S² is well over S(S + 1), the determinant mixes several spin states, and its spin needn't be the true ground state's. Other methods' spins are given where their lowest configuration's differs. A dipole is positive if the second atom's end is. The next configuration's energy is over the lowest's, and is given only where one that was run lies within 1 eV. It has to differ in its numbers of σ, π, δ or φ electrons, or of doubly filled orbitals.", "values": [{"distance_Å": 0.2, "screening": 0.267, "electrons": "18 σ, 20 π, 4 δ", "spin": 0, "S²": 0.0, "highest_filled_level_eV": -7.23, "dipole_D": -3.69, "starts_tried": 5}, {"distance_Å": 0.25, "screening": 0.211, "electrons": "20 σ, 18 π, 4 δ", "spin": 2, "S²": 2.02, "highest_filled_level_eV": -5.3, "dipole_D": -3.7, "starts_tried": 11}, {"distance_Å": 0.3, "screening": 0.166, "electrons": "20 σ, 18 π, 4 δ", "spin": 2, "S²": 2.01, "highest_filled_level_eV": -4.77, "dipole_D": -4.01, "starts_tried": 13}, {"distance_Å": 0.35, "screening": 0.132, "electrons": "20 σ, 18 π, 4 δ", "spin": 2, "S²": 2.02, "highest_filled_level_eV": -4.17, "dipole_D": -3.12, "next_configuration_eV": 0.62, "starts_tried": 15}, {"distance_Å": 0.4, "screening": 0.106, "electrons": "18 σ, 20 π, 4 δ", "spin": 0, "S²": 0.0, "highest_filled_level_eV": -3.05, "dipole_D": 1.14, "spin_in_other_methods": {"Hartree–Fock": 2}, "next_configuration_eV": 0.93, "starts_tried": 8}, {"distance_Å": 0.45, "screening": 0.0857, "electrons": "18 σ, 20 π, 4 δ", "spin": 0, "S²": 0.0, "highest_filled_level_eV": -4.81, "dipole_D": 3.21, "starts_tried": 7}, {"distance_Å": 0.5, "screening": 0.0706, "electrons": "18 σ, 20 π, 4 δ", "spin": 0, "S²": 0.0, "highest_filled_level_eV": -5.78, "dipole_D": 3.57, "starts_tried": 5}, {"distance_Å": 0.6, "screening": 0.05, "electrons": "18 σ, 20 π, 4 δ", "spin": 0, "S²": 0.0, "highest_filled_level_eV": -6.44, "dipole_D": 3.33, "starts_tried": 6}, {"distance_Å": 0.7, "screening": 0.0347, "electrons": "19 σ, 19 π, 4 δ", "spin": 2, "S²": 2.01, "highest_filled_level_eV": -5.27, "dipole_D": 2.4, "spin_in_other_methods": {"ωB97M-V": 0, "Hartree–Fock": 0, "CCSD(T)": 0}, "next_configuration_eV": 0.5, "starts_tried": 16}, {"distance_Å": 0.8, "screening": 0.0234, "electrons": "20 σ, 18 π, 4 δ", "spin": 2, "S²": 2.01, "highest_filled_level_eV": -5.45, "dipole_D": 1.84, "starts_tried": 16}, {"distance_Å": 0.9, "screening": 0.0165, "electrons": "20 σ, 18 π, 4 δ", "spin": 2, "S²": 2.01, "highest_filled_level_eV": -4.01, "dipole_D": 1.36, "next_configuration_eV": 0.28, "starts_tried": 22}, {"distance_Å": 1.0, "screening": 0.0123, "electrons": "21 σ, 18 π, 3 δ", "spin": 4, "S²": 6.0, "highest_filled_level_eV": -4.06, "dipole_D": 0.53, "next_configuration_eV": 0.73, "starts_tried": 20}, {"distance_Å": 1.1, "screening": 0.00913, "electrons": "22 σ, 18 π, 2 δ", "spin": 4, "S²": 6.01, "highest_filled_level_eV": -4.68, "dipole_D": 1.13, "starts_tried": 20}, {"distance_Å": 1.2, "screening": 0.00678, "electrons": "22 σ, 18 π, 2 δ", "spin": 4, "S²": 6.01, "highest_filled_level_eV": -4.53, "dipole_D": 1.23, "starts_tried": 17}, {"distance_Å": 1.3, "screening": 0.00504, "electrons": "22 σ, 18 π, 2 δ", "spin": 4, "S²": 6.02, "highest_filled_level_eV": -4.17, "dipole_D": 1.0, "starts_tried": 18}, {"distance_Å": 1.4, "screening": 0.00372, "electrons": "22 σ, 18 π, 2 δ", "spin": 4, "S²": 6.02, "highest_filled_level_eV": -3.84, "dipole_D": 0.6, "starts_tried": 17}, {"distance_Å": 1.5, "screening": 0.00274, "electrons": "22 σ, 18 π, 2 δ", "spin": 4, "S²": 6.04, "highest_filled_level_eV": -3.6, "dipole_D": 0.08, "next_configuration_eV": 0.77, "starts_tried": 17}, {"distance_Å": 1.6, "screening": 0.00202, "electrons": "22 σ, 18 π, 2 δ", "spin": 4, "S²": 6.1, "highest_filled_level_eV": -3.46, "dipole_D": -0.6, "spin_in_other_methods": {"Hartree–Fock": 6}, "next_configuration_eV": 0.36, "starts_tried": 17}, {"distance_Å": 1.8, "screening": 0.00109, "electrons": "22 σ, 18 π, 2 δ", "spin": 6, "S²": 12.0, "highest_filled_level_eV": -2.89, "dipole_D": -3.75, "spin_in_other_methods": {"LDA": 4, "ωB97M-V": 4, "CCSD(T)": 4}, "next_configuration_eV": 0.2, "starts_tried": 18}, {"distance_Å": 2.0, "screening": 0.000559, "electrons": "22 σ, 18 π, 2 δ", "spin": 6, "S²": 12.0, "highest_filled_level_eV": -3.04, "dipole_D": -3.43, "spin_in_other_methods": {"ωB97M-V": 4}, "next_configuration_eV": 0.55, "starts_tried": 17}, {"distance_Å": 2.2, "screening": 0.000296, "electrons": "22 σ, 18 π, 2 δ", "spin": 6, "S²": 12.0, "highest_filled_level_eV": -3.22, "dipole_D": -2.97, "next_configuration_eV": 0.81, "starts_tried": 17}, {"distance_Å": 2.4, "screening": 0.000164, "electrons": "22 σ, 18 π, 2 δ", "spin": 6, "S²": 12.0, "highest_filled_level_eV": -3.39, "dipole_D": -2.44, "starts_tried": 17}, {"distance_Å": 2.6, "screening": 9.38e-05, "electrons": "22 σ, 18 π, 2 δ", "spin": 6, "S²": 12.0, "highest_filled_level_eV": -3.53, "dipole_D": -1.92, "starts_tried": 17}, {"distance_Å": 2.8, "screening": 5.41e-05, "electrons": "22 σ, 18 π, 2 δ", "spin": 6, "S²": 12.0, "highest_filled_level_eV": -3.63, "dipole_D": -1.46, "starts_tried": 17}, {"distance_Å": 3.0, "screening": 3.01e-05, "electrons": "22 σ, 18 π, 2 δ", "spin": 6, "S²": 12.0, "highest_filled_level_eV": -3.69, "dipole_D": -1.07, "starts_tried": 17}]}, "convergence_with_the_basis": [{"distance_Å": 0.3, "r²SCAN_eV": {"double_zeta": 3484.6, "triple_zeta": 3448.8, "quadruple_zeta": 3447.0}, "triple_over_quadruple_in_%": 0.1}, {"distance_Å": 0.7, "r²SCAN_eV": {"double_zeta": 313.9, "triple_zeta": 308.3, "quadruple_zeta": 307.9}, "triple_over_quadruple_in_%": 0.2}, {"distance_Å": 1.2, "r²SCAN_eV": {"double_zeta": 36.11, "triple_zeta": 35.14, "quadruple_zeta": 35.09}, "triple_over_quadruple_in_%": 0.2}, {"distance_Å": 1.8, "r²SCAN_eV": {"double_zeta": 3.749, "triple_zeta": 3.758, "quadruple_zeta": 3.748}, "triple_over_quadruple_in_%": 0.3}], "against_VASP": {"about": "How close VASP's PAW files can come. These are other runs than those above: r²SCAN without spin and with Fermi smearing of 0.3 eV, for the pair and its atoms, so that both codes treat spin and occupations alike. The values are free energies. VASP had its PBE-made files, a cubic box of 11 Å and the stated cutoff. Its error is against PySCF with all electrons, and includes those of its frozen cores, its overlapping spheres, its cutoff and its box, and that of PySCF's basis. The box's reached 3.5% in tests with Cs, at 3 eV. VASP's error is given as a percentage only where the all-electron repulsion is over 3 eV. A null is a run that didn't converge or finish, as VASP's may not where its spheres overlap far.", "values": [{"distance_Å": 0.8, "all_electrons_eV": 177.4, "VASP_eV": {"Ar and Cr at 400 eV": 103.3, "Ar and Cr_pv at 400 eV": 135.3, "Ar_GW and Cr_sv_GW at 900 eV": 172.0}, "error_in_%": {"Ar and Cr at 400 eV": -41.8, "Ar and Cr_pv at 400 eV": -23.7, "Ar_GW and Cr_sv_GW at 900 eV": -3.0}}, {"distance_Å": 0.9, "all_electrons_eV": 109.4, "VASP_eV": {"Ar and Cr at 400 eV": 78.73, "Ar and Cr_pv at 400 eV": 94.42, "Ar_GW and Cr_sv_GW at 900 eV": 107.9}, "error_in_%": {"Ar and Cr at 400 eV": -28.0, "Ar and Cr_pv at 400 eV": -13.7, "Ar_GW and Cr_sv_GW at 900 eV": -1.3}}, {"distance_Å": 1.0, "all_electrons_eV": 72.59, "VASP_eV": {"Ar and Cr at 400 eV": 62.43, "Ar and Cr_pv at 400 eV": 68.93, "Ar_GW and Cr_sv_GW at 900 eV": 71.67}, "error_in_%": {"Ar and Cr at 400 eV": -14.0, "Ar and Cr_pv at 400 eV": -5.0, "Ar_GW and Cr_sv_GW at 900 eV": -1.3}}, {"distance_Å": 1.1, "all_electrons_eV": 47.91, "VASP_eV": {"Ar and Cr at 400 eV": 48.07, "Ar and Cr_pv at 400 eV": 48.82, "Ar_GW and Cr_sv_GW at 900 eV": 48.36}, "error_in_%": {"Ar and Cr at 400 eV": 0.3, "Ar and Cr_pv at 400 eV": 1.9, "Ar_GW and Cr_sv_GW at 900 eV": 0.9}}, {"distance_Å": 1.2, "all_electrons_eV": 31.75, "VASP_eV": {"Ar and Cr at 400 eV": 34.41, "Ar and Cr_pv at 400 eV": 33.45, "Ar_GW and Cr_sv_GW at 900 eV": 32.63}, "error_in_%": {"Ar and Cr at 400 eV": 8.4, "Ar and Cr_pv at 400 eV": 5.3, "Ar_GW and Cr_sv_GW at 900 eV": 2.8}}, {"distance_Å": 1.3, "all_electrons_eV": 21.02, "VASP_eV": {"Ar and Cr at 400 eV": 23.42, "Ar and Cr_pv at 400 eV": 22.25, "Ar_GW and Cr_sv_GW at 900 eV": 21.7}, "error_in_%": {"Ar and Cr at 400 eV": 11.4, "Ar and Cr_pv at 400 eV": 5.9, "Ar_GW and Cr_sv_GW at 900 eV": 3.3}}, {"distance_Å": 1.4, "all_electrons_eV": 13.76, "VASP_eV": {"Ar and Cr at 400 eV": 15.39, "Ar and Cr_pv at 400 eV": 14.44, "Ar_GW and Cr_sv_GW at 900 eV": 14.14}, "error_in_%": {"Ar and Cr at 400 eV": 11.9, "Ar and Cr_pv at 400 eV": 4.9, "Ar_GW and Cr_sv_GW at 900 eV": 2.8}}, {"distance_Å": 1.5, "all_electrons_eV": 8.866, "VASP_eV": {"Ar and Cr at 400 eV": 9.873, "Ar and Cr_pv at 400 eV": 9.232, "Ar_GW and Cr_sv_GW at 900 eV": 9.042}, "error_in_%": {"Ar and Cr at 400 eV": 11.4, "Ar and Cr_pv at 400 eV": 4.1, "Ar_GW and Cr_sv_GW at 900 eV": 2.0}}, {"distance_Å": 1.6, "all_electrons_eV": 5.611, "VASP_eV": {"Ar and Cr at 400 eV": 6.206, "Ar and Cr_pv at 400 eV": 5.84, "Ar_GW and Cr_sv_GW at 900 eV": 5.683}, "error_in_%": {"Ar and Cr at 400 eV": 10.6, "Ar and Cr_pv at 400 eV": 4.1, "Ar_GW and Cr_sv_GW at 900 eV": 1.3}}, {"distance_Å": 1.8, "all_electrons_eV": 2.116, "VASP_eV": {"Ar and Cr at 400 eV": 2.297, "Ar and Cr_pv at 400 eV": 2.245, "Ar_GW and Cr_sv_GW at 900 eV": 2.137}}, {"distance_Å": 2.0, "all_electrons_eV": 0.738, "VASP_eV": {"Ar and Cr at 400 eV": 0.776, "Ar and Cr_pv at 400 eV": 0.821, "Ar_GW and Cr_sv_GW at 900 eV": 0.756}}]}, "notes_on_the_results": {"doubts": ["At 1.5 Å a coupled-cluster amplitude is over 0.25, so one determinant describes the pair poorly, and MP2 and CCSD(T) are less sure there."]}, "run_times": ["a free atom's levels in PySCF, in r²SCAN and then Hartree–Fock, to choose its frozen core, 2 runs (1 atoms): 3 to 7 s each on 16 vCPUs (AMD EPYC).", "all-electron runs of a free atom in PySCF: a search of its configurations in r²SCAN, and then LDA, PBE0, ωB97M-V, Hartree–Fock, MP2 and CCSD(T), 2 runs (1 atoms): 12 to 36 s each on 16 vCPUs (AMD EPYC).", "all-electron runs of the pair at each distance in PySCF: a search of its configurations in r²SCAN, and then LDA, PBE0, ωB97M-V, Hartree–Fock, MP2 and CCSD(T) (2 atoms): 2,320 s on 16 vCPUs (AMD EPYC).", "a search of the pair's configurations, in all-electron Hartree–Fock in PySCF (2 atoms): 509 s on 16 vCPUs (Intel Xeon).", "all-electron runs of a free atom in PySCF, from each high-spin filling of its s and d orbitals: r²SCAN, LDA, PBE0, ωB97M-V, Hartree–Fock, MP2 and CCSD(T) (1 atoms): 90 s on 16 vCPUs (AMD EPYC).", "all-electron r²SCAN single points without spin in PySCF, of the pair and its atoms (2 atoms): 77 s on 16 vCPUs (AMD EPYC)."]}